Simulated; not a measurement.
{"formula": "K3Y2ScO6", "space_group": "C2/m", "property": "effective masses", "method": {"name": "r²SCAN without spin–orbit coupling or phonons, as the bare bands' conductivity masses, averaged over each edge's carriers at 300 K", "program": "The DFT code and BoltzTraP2 26.3.1", "known_error": "In our tests against HSE06 with spin–orbit coupling, r²SCAN's mean masses were 8% off for the electrons of 12 semiconductors and 13% off for the holes of nine, which were mostly too light."}, "notes": ["A carrier's mass is the harmonic mean over directions.", "The distance to the next band is the least at one k-point, among the states within 0.1 eV of the edge.", "Coordinates of k are in the reciprocal axes of the conventional cell.", "The remaining notes are on the crystal's structure and ground state.", "The gap in r²SCAN is typically 20 to 30% too narrow, by our tests."], "values": {"electron_mass_mₑ": 0.76, "electron_masses_by_direction_mₑ": {"at 5° from [101]": 0.73, "along b": 0.74, "at 2° from [10−1]": 0.84}, "electron_density_of_states_mass_mₑ": 1.4, "effective_density_of_conduction_states_at_300_K_per_cm3": 4.1e+19, "conduction_bottom_at": "zone-boundary point k = (0, 1, 0)", "distance_to_the_next_conduction_band_eV": 0.67, "hole_mass_mₑ": 2.3, "hole_masses_by_direction_mₑ": {"along a": 1.7, "along b": 1.8, "normal to the ab plane": 7.2}, "hole_density_of_states_mass_mₑ": 4.5, "effective_density_of_valence_states_at_300_K_per_cm3": 2.4e+20, "valence_top_at": "Γ", "distance_to_the_next_valence_band_eV": 0.0}, "structure": {"cell": {"a": 5.848, "b": 10.13, "c": 6.467, "beta": 107.52}, "sites": [["K", "2a", 0, 0, 0], ["K", "4g", 0, 0.3357, 0], ["Y", "4h", 0, 0.1668, 0.5], ["Sc", "2d", 0, 0.5, 0.5], ["O", "4i", 0.2421, 0, 0.6829], ["O", "8j", 0.2204, 0.3406, 0.6834]], "relaxed_in": "r²SCAN", "starting_structure": "a calculated one from the Alexandria database"}, "ground_state": {"method": "r²SCAN", "program": "dft", "energy_above_hull_meV_per_atom": 13, "magnetic_order": "none"}, "notes_on_the_results": {"notes": ["Two bands meet at the valence top, to within 5 meV."]}, "run_times": {"this_property": ["r²SCAN single point with band energies, 5 runs (12 atoms, 60 k-points): from 5 s (bands at 88 k-points) to 16 s (bands at 320 k-points) on 16 vCPUs, summing to 53 s.", "BoltzTraP2, band interpolation and Boltzmann transport (12 atoms, 8 bands, 596 irreducible k-points): 9 s on 4 vCPUs (AMD EPYC).", "Together these used 15 vCPU-minutes."]}}